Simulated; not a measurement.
{"formula": "Li2GdIO6", "space_group": "R-3", "property": "relaxed structure and formation energy", "method": {"name": "r²SCAN", "program": "dft", "known_error": "On oxides and halides in our tests, it missed measured formation enthalpies by 0.07 eV per atom and volumes by 1% on average. Its competing phases and elements may have used any of our builds. Put on one zero, their energies agreed within 0.13 meV per atom in nine of ten, but about one magnetic run in fifty ended in another state."}, "notes": ["A learned potential took the relaxation's first steps, and DFT finished it. No distortion of lower symmetry was looked for, except any that an order of spins or orbitals brings, so the crystal may be unstable against one.", "The values with spin–orbit coupling rest on a further run, with no atom moved and the spins started along c. All the others leave it out.", "The hull is built from a list of measured and predicted phases of these elements, in the same method. Most of those were relaxed by a learned potential and then loosely by DFT, which in a few left the potential's cell as it was.", "Our list of phases has no other structure of this formula, so none was compared.", "The gap in r²SCAN is typically 20 to 30% too narrow, by our tests.", "r²SCAN can choose the wrong magnetic order, or give one to a crystal that really has none."], "caution": "Some of these results are doubtful; see the notes after them.", "structure": {"cell": {"a": 5.149, "c": 15.444}, "sites": [["Li", "6c", 0, 0, 0.1975], ["Gd", "3a", 0, 0, 0], ["I", "3b", 0, 0, 0.5], ["O", "18f", 0.0175, 0.3087, 0.569]], "relaxed_in": "r²SCAN", "before_relaxation": {"source": "a guess, made by putting other elements into another crystal's structure, and relaxing or resizing it with learned potentials", "space_group": "R-3", "cell": {"a": 5.145, "c": 15.362}, "sites": [["Li", "6c", 0, 0, 0.1975], ["Gd", "3a", 0, 0, 0], ["I", "3b", 0, 0, 0.5], ["O", "18f", 0.0171, 0.3084, 0.569]]}}, "values": {"formation_energy_eV_per_atom": -1.876, "energy_above_hull_meV_per_atom": 0, "cohesive_energy_eV_per_atom": 4.42, "band_gap_eV": 3.5, "gap_is_direct": false, "least_direct_gap_eV": 3.8, "density_g_per_cm3": 5.54, "volume_Å3_per_atom": 11.82, "magnetic_order": "ferromagnetic", "kind_of_order_is_decided_in_this_method": false, "net_moment_μB_per_formula_unit": 7.0, "formation_energy_with_spin_orbit_eV_per_atom": -1.867, "band_gap_with_spin_orbit_eV": 3.5, "dimensions_of_bonding": 3, "is_polar": false, "nearest_neighbours_Å": {"I–O": 1.88, "Li–O": 1.96, "Gd–O": 2.31}, "neighbours": {"Li": "6 O (3 at 1.96 and 3 at 2.33 Å) [LiO₆ octahedron, uneven bonds, angles 75 to 111°]", "Gd": "6 O at 2.31 Å [GdO₆ octahedron, angles 82 to 98°]", "I": "6 O at 1.88 Å [IO₆ octahedron]", "O": "1 I at 1.88 Å, 2 Li at 1.96 and 2.33 Å and 1 Gd at 2.31 Å"}, "shortest_distances_of_other_pairs_Å": {"Li–Gd": 3.05, "Li–Li": 3.12}, "lowest_mixture_of_other_formulas": [{"formula": "Li5IO6", "space_group": "P3_112", "share_of_atoms": 0.48, "formation_energy_eV_per_atom": -1.684, "structure_is_from": "the Materials Project"}, {"formula": "Gd3IO8", "space_group": "Cmcm", "share_of_atoms": 0.36, "formation_energy_eV_per_atom": -2.573, "structure_is_by_analogy": true}, {"formula": "Gd(IO3)3", "space_group": "P2_1/c", "share_of_atoms": 0.13, "formation_energy_eV_per_atom": -1.04, "structure_is_from": "the Materials Project"}, {"formula": "O2", "space_group": "C2/m", "share_of_atoms": 0.03, "formation_energy_eV_per_atom": -0.028, "structure_is_from": "the Materials Project"}], "energy_above_that_mixture_meV_per_atom": -6}, "notes_on_the_results": {"notes": ["Another state ties with parallel spins, which are shown by convention.", "The lowest orders that were compared lie within 1 meV per magnetic atom of each other, so in this method the crystal would order only below about 10 K, if at all, unless other pairs of spins couple more strongly.", "Through its 6 O, Li shares a face with 1 Gd, edges with 3 Li and 3 I, and corners with 3 Gd. Through its 6 O, Gd shares faces with 2 Li, and corners with 6 Li and 6 I. Through its 6 O, I shares edges with 6 Li, and corners with 6 Gd.", "The formation energy is relative to bcc Li, ferromagnetic hcp Gd, solid I₂ and O₂ molecules.", "The relaxed crystal is itself among the listed phases, one built by analogy with a form of Li₂LaIO₆.", "The magnetic order is undecided, since the lowest states are too close to rank with confidence.", "The gap depends on the order: in r²SCAN and on the same k-points, another state, with opposed spins and no net moment, has a gap that is 0.16 eV wider.", "The band gap is indirect, from the zone-boundary point k = (0.5, 0, 0.5) to the zone-boundary point k = (0, 0.5, 1). Both edges of the gap belong to the majority spin. The least direct gap within one spin lies at the zone-boundary point k = (0, 0.5, 1). Here k is in the reciprocal axes of the conventional cell."]}, "run_times": {"relaxation_and_ground_state": ["The learned potential PET-OMat, first guess at the structure, which DFT may not use (10 atoms): 11 s on 4 vCPUs (AMD EPYC).", "r²SCAN single point, 6 runs (spin-polarised): from 12 s (10 atoms, 98 k-points) to 30 s (10 atoms, 7×7×7 k-mesh) on 4 vCPUs (Intel Xeon), summing to 1.8 min.", "r²SCAN single point, 4 runs (spin-polarised): from 9 s (20 atoms, 54 k-points, light settings) to 15 s (20 atoms, 196 k-points) on 16 vCPUs (Intel Xeon), summing to 42 s.", "r²SCAN relaxation (10 atoms, 98 k-points, spin-polarised, 5 steps): 8 s on 16 vCPUs (Intel Xeon).", "r²SCAN single point with band energies, 3 runs (10 atoms, 392 k-points, spin-polarised): from 9 s (bands at 94 k-points) to 15 s (bands at 29 k-points) on 16 vCPUs (Intel Xeon), summing to 37 s.", "r²SCAN single point with band energies (10 atoms, 4×4×4 k-mesh, bands at 13 k-points, spin-polarised): 17 s on 4 vCPUs (Intel Xeon).", "r²SCAN+SOC single point with band energies (10 atoms, 4×4×4 k-mesh, bands at 13 k-points): 32 s on 4 vCPUs (Intel Xeon).", "Together these used 34 vCPU-minutes."]}}